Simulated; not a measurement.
{"formula": "Mn2Co3Al", "space_group": "Cmmm", "property": "vacancy", "of": {"defect": "Al vacancy", "ends_as": "Co on Al's site beside a vacancy of Co", "charge": 0}, "method": {"name": "r²SCAN supercell, relaxed in a fixed cell", "program": "dft", "known_error": "In 25 pure metals the vacancy's energy was 0.3 eV from the measured one on average and up to 1.1 eV off; no alloy or metallic compound was checked, and of magnetic compounds only two oxides, whose O vacancies were 0.3 and 0.9 eV too high."}, "notes": ["It is in a ferromagnetic supercell of 72 atoms that repeats every 10.2 Å.", "In the compound the chemical potential of Al is at most its element's, and wherever it is lower, the vacancy costs less by as much.", "The remaining notes are on the crystal's structure and ground state.", "r²SCAN puts the magnetic metals Cr, Fe and Co too low in energy beside many of their compounds, so one that has been made can seem unstable, most of all where that element is among its competing phases.", "r²SCAN can give a metal moments that are too large, or that the real one lacks, and can choose the wrong order."], "values": {"formation_energy_with_its_atom_put_in_its_element_eV": 2.77, "the_same_with_no_atom_moved_eV": 4.86, "element_as": "fcc Al (space group Fm-3m)", "change_of_net_moment_muB": 7.0}, "structure": {"cell": {"a": 3.992, "b": 11.992, "c": 2.856}, "sites": [["Mn", "4i", 0, 0.3348, 0], ["Co", "2c", 0.5, 0, 0.5], ["Co", "4j", 0, 0.1685, 0.5], ["Al", "2a", 0, 0, 0]], "relaxed_in": "r²SCAN", "starting_structure": "a calculated one from the Alexandria database"}, "ground_state": {"method": "r²SCAN", "program": "dft", "energy_above_hull_meV_per_atom": 36, "magnetic_order": "ferromagnetic"}, "notes_on_the_results": {"notes": ["Relaxing moves the nearest atoms: 8 Co by 0.04 to 2.40 Å inwards; 4 Mn by 0.02 Å outwards on average; 2 Al by 0.01 Å inwards on average. One Co atom moves into the empty site and leaves its own, so the defect is an antisite beside a vacancy of Co. The distances that shorten by 0.4 Å or more, to under 3.6 Å, are 3 Co–Co from 2.85 to 2.40 Å, 3 Co–Co from 4.02 to 2.44 Å, 1 Co–Co from 4.91 to 2.45 Å, 2 Co–Mn from 4.68 to 2.88 Å and 1 Al–Co from 4.73 to 2.90 Å.", "A learned potential (PET-OMat) gave DFT its first guess. It also pushed the atoms around this vacancy to look for other minima, and the lowest that it reached in that way led DFT to the form that counts. Such a search can miss a still lower one. Also relaxed: the same site from its first guess, 1.39 eV higher (its largest move is Co's 0.16 Å). That comparison is only on the relaxation's coarser k-points."]}, "run_times": {"this_property": ["The learned potential PET-OMat, relaxations of a supercell with a vacancy (71 atoms, 1 defect position): 29 s on 16 vCPUs (AMD EPYC).", "r²SCAN relaxation in a fixed cell, 2 runs (71 atoms, 3×3×3 k-mesh, spin-polarised): 9 s (5 steps) and 10 s (10 steps) on one H100 GPU.", "r²SCAN relaxation in a fixed cell (72 atoms, 3×3×3 k-mesh, spin-polarised, 4 steps): 3.5 min on 16 vCPUs (Intel Xeon).", "r²SCAN single point (6 atoms, 2,304 k-points, spin-polarised): 12 s on 16 vCPUs (AMD EPYC).", "r²SCAN single point (6 atoms, 324 k-points, spin-polarised): 14 s on 4 vCPUs (Intel Xeon 6975P-C).", "r²SCAN single point (71 atoms, 3×3×3 k-mesh, spin-polarised): 9 s on one H100 GPU.", "r²SCAN single point (71 atoms, 192 k-points, spin-polarised): 7.5 min on 32 vCPUs (Intel Xeon).", "Together these used 5.1 vCPU-hours and 27 s of an H100.", "Its runs, timed or not, include those on the perfect crystal, but not any shared ones behind its element's energy."]}}